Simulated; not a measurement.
{"step": "ZrCp2Cl2* + Al(C2H5)3* → Al(C2H5)3Cl* + ZrCp2Cl*", "abbreviations": {"Cp": "cyclopentadienyl, C5H5"}, "face": "D0₂₃-ZrAl₃(110)", "about": "Part of a network of reactions for the thermal atomic layer deposition of ZrAl3 on itself. The slab was cut from the crystal at rev-vdW-DF2's lattice (a = 4.007, c = 17.296 Å), and is 8.6 Å thick, with its lowest 57% of atoms held and Al outermost. In rev-vdW-DF2 it had the lowest surface energy of 26 endings of 5 low-index faces that aren't polar, each in its smallest cell, at chemical potentials midway between those of the film's equilibria with its two neighbouring solids. In rev-vdW-DF2's tests of this slab with Cl, CO and an adatom, a finer k-mesh than the energies' moved an energy of adsorption by up to 0.03 eV (1.9%), a wider cell (where the site was the same) by 0.01 eV (0.7%), and more held layers by 0.05 eV (3.6%), where the percentages are of those energies' mean size. The film is taken to be this form of the crystal, though it may grow in another, or be amorphous.", "method": "Plane-wave PAW DFT in our DFT code. rev-vdW-DF2 made the structures and vibrations, from starts that learned potentials proposed, and r²SCAN+rVV10, optB88-vdW and RPBE are single points on those structures. optB88-vdW is close kin to rev-vdW-DF2, so their agreement shows little, and RPBE has no dispersion, so it binds large fragments too weakly. A star marks what is adsorbed. Each fragment is alone in its cell on a clean face, where a film that grows is crowded and rough. Energies are electronic, with no zero-point energy unless they say so. The slab is Al110Zr30, with its lowest 80 atoms held, in a cell of 2.45 nm² by 30 Å, with a dipole correction. Its k-mesh is 2×2 shifted for structures and 2×2 shifted for energies, which are extrapolated from a Gaussian smearing of 0.2 eV. Each energy had a search for lower electronic states. rev-vdW-DF2's also tested for a magnet, and the other methods have spin only where it found one. Wavenumbers are with the slab held still, so by the reduced mass the stretch of a bond to one of its atoms is too low, by up to about half where that atom is much the lighter. Reactants and products are each at their lowest found, and apart, from runs that aren't among those timed here. For a metal complex that any cycle doses, a whole silane, H2, O2, O3 and N2O, that is only among the forms in which it lands from the gas. Atoms count as bonded within 1.22 times the sum of their covalent radii plus 0.1 Å, and hollows of different stacking aren't told apart.", "search": "The learned potential PET-MAD began 36 scans and 80 guesses with the bonds half made, and refined the lowest, which it also tried at 24 other places. Another learned potential climbed from 32 copies of the lowest tops. DFT tried 1 of the lowest paths, and a lower one may exist. Moves between sites and conformers are taken to be faster than the step. One calculator jumped between all these structures, which is the likely cause of any warning on its trajectory's energy.", "known_errors": ["Against 15 barriers of small molecules on Ru, Rh, Ir and NiAl, derived from measurements (three are those of functionals that match molecular beams, one of them RPBE), the mean absolute error was 0.41 eV (46% of the mean size) in rev-vdW-DF2, 0.50 (55%) in r²SCAN+rVV10, 0.35 (39%) in optB88-vdW and 0.16 (18%) in RPBE. On average rev-vdW-DF2 put the 7 from the gas 0.56 eV (77%) too low, the 5 splittings on the surface 0.29 eV (31%) too low and the 3 recombinations 0.28 eV (22%) too high. In rev-vdW-DF2, 29 differences between them of over 0.2 eV (0.87 on average) were 58% off, and 86% had the right sign. So rev-vdW-DF2 missed our pass mark (0.2 eV and 25%, with differences under 50% off and 85% right in sign). RPBE met it. Trends between faces are barely tested. No measured case had a halogen, a precursor or a large ligand, or was on Mo or a silicide.", "In all 26 whole reactions that were checked against tabulated enthalpies (of metal halides, carbonyls and RuO₄), all four methods put the way from the gaseous precursor to the film too far uphill, by a mean 1.6 to 1.9 eV a molecule (47% to 57% of the mean size). Their spread doesn't show this error, and how it's shared among the steps is unknown.", "A random 162 steps were searched again on PET-MAD alone, about three times as hard and from another seed. In rev-vdW-DF2 its top was over 0.1 eV lower (about 14% of a typical barrier) in 24, and that much higher in 11. Only 10 of the lower ones were converged saddles that lead to the products, and those were at most 0.5 eV lower.", "As a test of the program alone, VASP made r²SCAN+rVV10 single points on the same structures for 1099 steps of smaller fragments without spin. Its barriers differed from our DFT code's by a mean 0.004 eV (0.6% of their mean size), and by at most 0.03."], "outcome": "The top is a saddle that was converged on DFT's forces, with a negative curvature along its mode. DFT relaxations from its two sides gave the structures before and after it. Those could stop at 0.05 eV/Å, so either may be a shelf and no true minimum.", "top_above_the_reactants_eV": {"rev-vdW-DF2": 0.64, "r²SCAN+rVV10": 0.82, "optB88-vdW": 0.43, "RPBE": 0.7, "range": "0.39 eV, 60% of their mean size (0.39 eV without RPBE)"}, "reaction_energy_eV": {"rev-vdW-DF2": -0.05, "r²SCAN+rVV10": 0.1, "optB88-vdW": -0.19, "RPBE": -0.22, "range": "0.32 eV, 229% of their mean size (0.29 eV without RPBE)", "signs": "differ"}, "rates": {"about": "By transition-state theory, at kT/h over the highest in free energy of the top and the two sides, with no tunnelling, diffusion or count of equivalent paths. Where two fragments meet, a constant is per site, and is to be multiplied by both coverages. The adsorbate's atoms vibrate harmonically on a rigid slab, with imaginary modes and those under 50 cm⁻¹ raised to that, which understates the entropy of what is loosely bound.", "°C": [200, 300, 400], "forward": {"rev-vdW-DF2_zero_point_change_to_the_top_eV": 0.0, "rev-vdW-DF2_prefactor_over_the_top_at_300_°C_per_s": "3.0e+13", "log10_rate_constant_per_s": {"rev-vdW-DF2": [6.7, 7.9, 8.7], "r²SCAN+rVV10": [4.8, 6.3, 7.4], "optB88-vdW": [8.9, 9.7, 10.3], "RPBE": [6.0, 7.3, 8.3], "range": [4.1, 3.4, 2.9], "range_without_RPBE": [4.1, 3.4, 2.9]}}, "backward": {"rev-vdW-DF2_zero_point_change_to_the_top_eV": 0.01, "rev-vdW-DF2_prefactor_over_the_top_at_300_°C_per_s": "5.0e+12", "log10_rate_constant_per_s": {"rev-vdW-DF2": [5.3, 6.6, 7.5], "r²SCAN+rVV10": [5.0, 6.4, 7.3], "optB88-vdW": [6.0, 7.2, 8.0], "RPBE": [2.8, 4.5, 5.7], "range": [3.2, 2.7, 2.3], "range_without_RPBE": [1.0, 0.8, 0.7]}}}, "in_rev-vdW-DF2": {"apart": {"ZrCp2Cl2*": "Cl to 1 Al (×2)", "Al(C2H5)3*": "Al to 2 Al and 1 Zr; C to 1 Al (×2)", "Al(C2H5)3Cl*": "C to 1 Al; Cl to 1 Al", "ZrCp2Cl*": "Zr to 1 Al; Cl to 1 Al"}, "along_the_path": {"before": {"eV_against_the_top_on_the_structures_mesh": -0.52, "parting_Zr1–Cl22_Å": 2.73, "forming_Cl22–Al24_Å": 4.88, "bonded": "Zr to 1 Al; Cl to 1 Al (×2); Al to 2 Al and 1 Zr; C to 1 Al"}, "top": {"eV_against_the_top_on_the_structures_mesh": 0.0, "parting_Zr1–Cl22_Å": 3.24, "forming_Cl22–Al24_Å": 3.87, "bonded": "Zr to 1 Al; Cl to 1 Al (×2)"}, "after": {"eV_against_the_top_on_the_structures_mesh": -0.71, "parting_Zr1–Cl22_Å": 5.98, "forming_Cl22–Al24_Å": 2.42, "bonded": "Zr to 1 Al; Cl to 1 Al (×2)"}}, "at_the_top": {"bonds_to_the_slab_Å": {"Zr1–Al(s)": [3.02], "Cl22–Al(s)": [2.26], "Cl23–Al(s)": [2.36]}, "own_bonds_Å": {"Zr1–C2": 2.54, "Zr1–C4": 2.52, "C2–C4": 1.42, "Zr1–C6": 2.49, "C4–C6": 1.42, "Zr1–C8": 2.51, "C6–C8": 1.42, "Zr1–C10": 2.54, "C2–C10": 1.42, "C8–C10": 1.42, "Zr1–C12": 2.53, "Zr1–C14": 2.53, "C12–C14": 1.42, "Zr1–C16": 2.52, "C14–C16": 1.41, "Zr1–C18": 2.49, "C16–C18": 1.43, "Zr1–C20": 2.51, "C12–C20": 1.42, "C18–C20": 1.42, "Zr1–Cl23": 2.61, "Al24–C25": 1.98, "C25–C28": 1.54, "Al24–C32": 1.98, "C32–C35": 1.53, "Al24–C39": 2.01, "C39–C42": 1.53}, "bader_charge_e": -0.91, "bader_charges_e": {"Zr1": 1.77, "C2": -0.15, "C4": -0.14, "C6": -0.16, "C8": -0.15, "C10": -0.14, "C12": -0.14, "C14": -0.15, "C16": -0.15, "C18": -0.16, "C20": -0.14, "Cl22": -0.82, "Cl23": -0.8, "Al24": 2.15, "C25": -0.66, "C28": 0.04, "C32": -0.67, "C35": 0.04, "C39": -0.66, "C42": 0.03}, "work_function_eV": {"clean": 4.21, "with_it": 3.77}, "largest_move_of_a_slab_atom_Å": 0.13, "wavenumbers_cm-1": "83i 18 28 30 33 40 46 52 53 64 67 70 73 77 79 83 89 105 118 137 139 147 151 156 187 201 202 211 214 238 255 258 262 267 279 296 315 325 344 455 540 570 587 591 597 598 603 606 718 790 793 796 802 806 813 827 829 830 835 856 884 890 891 892 894 897 902 934 936 983 989 998 1001 1002 1008 1012 1048 1050 1052 1058 1089 1123 1124 1169 1176 1210 1213 1214 1243 1245 1352 1353 1354 1356 1358 1362 1366 1381 1390 1418 1420 1421 1428 1430 1437 1439 1443 1446 1449 1457 2781 2840 2862 2894 2895 2903 2909 2913 2936 2962 2964 2965 2983 2990 2994 3099 3100 3126 3126 3138 3142 3149 3153 3158 3161", "structure_Å": "Zr1 0.00 0.00 3.10; C2 -1.67 -1.90 2.98; H3 -2.34 -1.93 2.12; C4 -0.38 -2.49 3.05; H5 0.10 -3.06 2.26; C6 0.18 -2.16 4.32; H7 1.15 -2.47 4.68; C8 -0.78 -1.40 5.03; H9 -0.67 -1.02 6.05; C10 -1.92 -1.24 4.21; H11 -2.82 -0.68 4.46; C12 0.24 2.25 4.24; H13 -0.66 2.79 4.51; C14 0.94 2.35 3.00; H15 0.65 2.97 2.15; C16 2.05 1.47 3.05; H17 2.76 1.31 2.25; C18 2.03 0.81 4.31; H19 2.75 0.07 4.65; C20 0.92 1.30 5.05; H21 0.64 1.02 6.06; Cl22 2.70 -1.63 2.37; Cl23 -2.15 1.34 2.47; Al24 5.43 -4.23 3.21; C25 5.50 -2.57 4.30; H26 6.53 -2.54 4.72; H27 5.44 -1.70 3.63; C28 4.47 -2.44 5.42; H29 4.52 -3.29 6.13; H30 4.60 -1.52 6.01; H31 3.44 -2.43 5.02; C32 4.01 -5.61 3.23; H33 4.18 -6.23 2.33; H34 4.27 -6.27 4.08; C35 2.53 -5.21 3.32; H36 2.24 -4.57 2.47; H37 2.32 -4.64 4.23; H38 1.86 -6.08 3.31; C39 7.24 -4.92 2.65; H40 7.01 -5.70 1.89; H41 7.74 -4.05 2.15; C42 8.18 -5.49 3.71; H43 8.41 -4.75 4.49; H44 9.14 -5.84 3.29; H45 7.72 -6.36 4.22; Al(s) 0.42 -0.27 0.13; Al(s) 2.83 -1.75 0.12; Al(s) -2.03 1.22 0.11"}}, "notes": ["ZrCp2Cl2* is taken as it lands from the gas, with no full bond from its Zr to the slab. A form with one may be much lower, and may be the one in which it lands on another face.", "Whatever has over nine atoms other than H is in a wider cell than the rest. Each energy is taken against its own cell's clean slab."], "run_times": ["a search for a fragment's poses with the learned potential PET-MAD (163 atoms): 2,046 s on 16 vCPUs (AMD EPYC).", "a search for a step's saddles with the learned potential PET-MAD (185 atoms): 12,536 s on 16 vCPUs (Intel Xeon).", "rev-vdW-DF2 search for a saddle and its ends in our DFT code, with the learned potential PET-MAD choosing the steps, 2 runs (185 atoms): 1,334 to 1,969 s each on 16 vCPUs (AMD EPYC).", "rev-vdW-DF2 relaxation of a slab in our DFT code (140 atoms): 65 s on 16 vCPUs (AMD EPYC).", "rev-vdW-DF2 single point on a slab in our DFT code, with a search for lower electronic states, 3 runs (140 to 185 atoms): 97 to 994 s each on 16 vCPUs (Intel Xeon).", "r²SCAN+rVV10 single point on a slab in our DFT code, with a search for lower electronic states, 2 runs (140 to 185 atoms): 175 to 231 s each on 16 vCPUs (AMD EPYC).", "optB88-vdW single point on a slab in our DFT code, with a search for lower electronic states, 2 runs (140 to 185 atoms): 56 to 254 s each on 16 vCPUs (AMD EPYC, Intel Xeon).", "RPBE single point on a slab in our DFT code, with a search for lower electronic states, 2 runs (140 to 185 atoms): 41 to 108 s each on 16 vCPUs (AMD EPYC, Intel Xeon).", "searches for saddles and their ends with a learned potential, and not DFT (185 atoms): 32 s on one shared H100.", "rev-vdW-DF2 force constants of an adsorbate by finite differences in our DFT code, 8 runs (185 atoms): 961 to 3,583 s each on 16 vCPUs (AMD EPYC, Intel Xeon)."]}